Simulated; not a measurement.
{"formula": "Cu4Au", "space_group": "I4/m", "property": "Mössbauer parameters", "of": {"nucleus": "197Au"}, "method": {"name": "r²SCAN", "program": "dft", "known_error": "Those of linear gold(I) were 11 to 38% too small, and those of square-planar gold(III) up to 1.9 mm/s off, most of all where the measured one is near zero."}, "notes": ["Spin–orbit coupling is left out, which can move the gradients at and beside Au. In our tests it moved some heavy elements' by next to nothing, and Bi's in Bi₂Se₃ by over half.", "The line was fitted to shifts from −1.47 to +2.45 mm/s, so one outside that range may be further off."], "values": {"sites": {"Au": {"isomer_shift_mm_per_s": null, "quadrupole_splitting_mm_per_s": 0.32, "Vzz_1e21_V_per_m2": 2.98, "asymmetry": 0, "Vzz_axis": "along c"}}}, "structure": {"cell": {"a": 5.894, "c": 3.669}, "sites": [["Cu", "8h", 0.1926, 0.4042, 0], ["Au", "2a", 0, 0, 0]], "relaxed_in": "r²SCAN", "starting_structure": "a calculated one from the Alexandria database"}, "ground_state": {"method": "r²SCAN", "program": "dft", "energy_above_hull_meV_per_atom": 10, "magnetic_order": "none"}, "notes_on_the_results": {"notes": ["The parameters are for atoms at rest. Velocities are for the γ ray of 77.3 keV. The splitting has the sign of eQVzz, for the ground level's tabulated quadrupole moment Q of +547 mb (Stone, IAEA, INDC(NDS)-0833, 2021).", "At Au the isomer shift comes out as +2.92 mm/s.", "By Löwdin's projections in the DFT code, Au's d orbitals hold 9.75 electrons, and dxy + dx²−y² − (dxz + dyz)/2 − dz² is 0.00, with z along the axis of Vzz. These counts move charge from anions to cations, so they compare only between sites with like neighbours, and to about 0.03 electron. A positive imbalance makes Vzz more positive, but uneven p orbitals, which aren't counted, often outweigh it.", "The isomer shift is against a source in Pt, from the density at the nucleus by a straight line that is fitted to the measured shifts of 12 sites. It misses those by nearly a fifth of their range, so the shift isn't given as a value."]}, "run_times": {"this_property": ["r²SCAN single point with electric field gradients (5 atoms, 6,000 k-points): 1.7 min on 4 vCPUs (Intel Xeon).", "r²SCAN single point with electric field gradients on a coarser k-mesh as a check (5 atoms, 2,916 k-points): 36 s on 4 vCPUs (Intel Xeon).", "r²SCAN single point (5 atoms, 1,296 k-points): 18 s on 4 vCPUs (AMD EPYC).", "Together these used 10 vCPU-minutes."]}}